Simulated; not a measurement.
{"formula": "Rb3Na(BO3)2", "space_group": "P-3m1", "property": "Bader charges", "method": {"name": "r²SCAN, with Bader's analysis of the density", "program": "our DFT code", "known_error": "In our tests on over 100 crystals, our DFT code's and VASP's mean charges of an element differed by 0.01 e in the median, and by about 0.3 e at most, in perchlorates, where our DFT code's match a calculation with all the electrons."}, "notes": ["A Bader charge is not an oxidation state: in a salt it's usually smaller, and in an alloy it also counts how the atoms share the space.", "Our own script averages the atoms' charges, and gives any maximum of the density on a bond between two like atoms of a non-metal or metalloid to those atoms.", "The remaining notes are on the crystal's structure and ground state.", "r²SCAN can choose the wrong magnetic order, or give one to a crystal that really has none."], "caution": "The crystal's structure or ground state is in some doubt; see the notes after the results.", "structure": {"cell": {"a": 5.871, "c": 6.963}, "sites": [["Rb", "1a", 0, 0, 0], ["Rb", "2d", "1/3", "2/3", 0.288], ["Na", "1b", 0, 0, 0.5], ["B", "2d", "1/3", "2/3", 0.7156], ["O", "6i", 0.1995, 0.8005, 0.712]], "relaxed_in": "r²SCAN", "starting_structure": "a calculated one from the Alexandria database"}, "values": {"mean_charges_e": {"Rb": 0.87, "Na": 0.9, "B": 2.4, "O": -1.38}, "mean_basin_volumes_Å3": {"Rb": 26.4, "Na": 9.0, "B": 1.6, "O": 19.1}}, "ground_state": {"method": "r²SCAN", "program": "our DFT code", "energy_above_hull_meV_per_atom": 74, "magnetic_order": "antiferromagnetic"}, "notes_on_the_results": {"notes": ["The remaining notes are on the crystal's structure and ground state.", "Where a spin is spread over several atoms, as here, the gap in r²SCAN was typically about half of HSE06's in our tests."]}, "run_times": {"this_property": ["Our DFT code, r²SCAN single point with Bader charges (24 atoms, 144 k-points, spin-polarised): 91 s on 16 vCPUs (Intel Xeon)."]}}